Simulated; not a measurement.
{"formula": "YOs2", "space_group": "P6_3/mmc", "property": "a calculation that gave no result", "of": "relaxed structure and ground state", "method": {"name": "HSE06", "program": "VASP 6.6.1", "in_general": "The crystal is relaxed with density functional theory in VASP, a plane-wave PAW code, using HSE06, a hybrid functional with a quarter of exact exchange at short range, with spin. DFT starts from a learned potential's guess (PET-MAD or PET-OMat) where that lies near the starting structure, and from the starting structure too where the guess goes far. A few collinear magnetic orders are tried wherever a moment survives, and the relaxation keeps the starting symmetry unless such an order lowers it. All this is at 0 K, for perfectly ordered crystals, without zero-point energy, spin–orbit coupling, a Hubbard U or long-range dispersion forces. VASP gives the energies, forces and stresses, and our own optimiser moves the atoms and the cell, with the stress corrected for the finite cutoff."}, "notes": ["Its times may leave out other runs that it had begun."], "structure": {"relaxed_in": null, "starting_structure": "a calculated one from the Materials Project", "before_relaxation": {"space_group": "P6_3/mmc", "cell": {"a": 5.278, "c": 8.931}, "sites": [["Y", "4f", "1/3", "2/3", 0.0657], ["Os", "2a", 0, 0, 0], ["Os", "6h", 0.8288, 0.6576, 0.25]]}}, "notes_on_the_results": {"notes": ["The cell is over our size limit for HSE06 in VASP, which counts its volume, electrons and k-points."]}, "run_times": {"this_calculation": ["VASP, r²SCAN single point, 8 runs (12 atoms, light settings): from 5.5 min (144 k-points) to 11 min (144 k-points, spin-polarised) on 4 vCPUs, summing to 68 min.", "VASP, r²SCAN single point, 2 runs (12 atoms): 3.8 min (320 k-points) and 4.3 min (144 k-points, spin-polarised, light settings) on 16 vCPUs.", "The learned potential PET-OMat, finite-difference Hessian to precondition DFT's relaxation, 2 runs (12 atoms): 10 s each on 4 vCPUs (AMD EPYC).", "VASP, r²SCAN relaxation, 2 runs (12 atoms): 6.8 min (144 k-points, 3 steps) and 6.8 min (320 k-points, 2 steps) on 16 vCPUs (AMD EPYC).", "Together these used 10 vCPU-hours."]}}